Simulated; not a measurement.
{"formula": "GaAs", "space_group": "F-43m", "property": "the electronic and static permittivities, Born charges and optical vibrations at Γ", "method": {"name": "the dielectric response, starting from the crystal as relaxed in B3LYP", "program": "our DFT code", "as_run": ["Our DFT code calculated the response to a field and the vibrations at Γ by perturbation theory in B3LYP, for the relaxed crystal."], "in_general": "Perturbation theory gives the electronic permittivity and, except in most magnets, the Born charges. Where it can't take the ground state's functional, another stands in. Harmonic vibrations give the ions' part. Against measurements, r²SCAN's electronic permittivity was typically 5% off (HSE06's 2%), at worst 31% high or 66% low, and the top frequency 3%. Across 120 crystals, r²SCAN's static permittivity was typically 4% off below 20, and 21% above. Our DFT code gives the electrons' response and force constants. A repeat uses VASP. Our own scripts take slopes where runs give only forces or Berry phases, impose symmetry and sum rules, find the modes, and apply Gonze and Lee's formulas."}, "notes": ["Our DFT code calculated the response to a field and the vibrations at Γ by perturbation theory in B3LYP, for the relaxed crystal."], "caution": "Some of these results are doubtful; see the notes after them.", "values": {"electronic_permittivity": null, "static_permittivity": null, "refractive_index": null, "birefringence": null, "lowest_optical_vibration_at_Γ_in_cm⁻¹": null, "highest_vibration_at_Γ_without_the_longitudinal_shift_in_cm⁻¹": null, "highest_vibration_at_Γ_with_the_longitudinal_shift_in_cm⁻¹": null}, "structure": {"cell": {"a": 5.763}, "sites": [["Ga", "4a", 0, 0, 0], ["As", "4c", 0.25, 0.25, 0.25]], "relaxed_in": "B3LYP", "starting_structure": "a measured one from the Crystallography Open Database"}, "notes_on_the_results": {"notes": ["This tool's values are printed only as calculated, and are too unsure to count as results. The response to a field didn't converge with the k-points of our usual mesh, nor with those of a finer one.", "Electronic permittivity ε∞, with the ions held: 11.71. Well below the gap and above the vibrations, the mean gives a refractive index of 3.422.", "Born charges in e, as means over directions: Ga +2.31, As −2.31.", "Static permittivity, with the ions free and the cell held: 14.0. The ions' part comes from the vibration at 256 cm⁻¹, whose kinetic energy is 52% Ga and 48% As.", "Optical vibrations at Γ, without the longitudinal shift, in cm⁻¹: 256* (×3). Those marked * are infrared-active. With the field that a long polar wave brings, the highest frequency in any direction is 280 cm⁻¹."], "on_the_method": {"caveats": ["This tool's values are printed only as calculated, and are too unsure to count as results."]}}, "run_times": {"this_calculation": ["Our DFT code, B3LYP DFPT Γ-point phonons with their ground state (2 atoms, 9×9×9 k-mesh): 72 s on 16 vCPUs (Intel Xeon).", "Our DFT code, B3LYP single point (2 atoms, 6×6×6 k-mesh): 5 s on 16 vCPUs (Intel Xeon).", "Our DFT code, B3LYP DFPT permittivity and Born charges with their ground state, 2 runs (2 atoms): 20 s (6×6×6 k-mesh) and 75 s (9×9×9 k-mesh) on 16 vCPUs (Intel Xeon).", "Together these used 46 vCPU-minutes."]}}